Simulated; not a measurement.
{"material": "amorphous SiO₂/largely crystalline HfO₂ with an oxide layer of 75% Bi and 25% La", "family": "dipole layers between amorphous silica and largely crystalline hafnia", "design": {"dopant": "La", "codopant": "Bi", "share": 75}, "added_cations_1e14_per_cm2": {"Bi": 5.44, "La": 1.81}, "method": "Learned potentials made this structure. NEP89 quenched the two films, and PET-MAD relaxed them, and then, with every mass set to 25 u, melted the middle of the stack at 5000 K, held it at 3200 K for 4.5 ps, cooled it to 1400 K in 9 ps and then to 100 K, and relaxed it. r²SCAN at 500 eV (PAW, Γ point, dipole correction) then relaxed it for up to 12 steps, towards 0.12 eV/Å. Atoms tagged 0 stayed where the potentials put them, and those tagged 2 moved as one body. The undoped stacks' and crystalline oxides' values were calculated beforehand in the DFT code, with the same PAW files. A threshold shift is the vacuum step of a blank, which is the same stack with a layer of HfO₂, less this stack's.", "check_against_measurements": "This method missed its check: for six elements, differences between mean shifts were 0.32 V off, where 0.25 was allowed and predicting no change gives 0.44. That supports a large change's direction, and not its size. The other quantities are unchecked. No measured shift was compared for Bi.", "limits": "There is no silicon channel, gate metal or fixed charge, and the layer was put at the interface by hand. The potentials have no explicit long-range electrostatics. PET-MAD's energies favour large dipoles more than r²SCAN's do, so it probably exaggerates differences between layers. The slab's free faces can set its gap. The melt's height is fixed by an assumed volume for each oxide, which the added thickness mostly repeats.", "note": "This is one small glass. Its step scatters from glass to glass by 0.6 to 1.2 V, depending on the layer, so only the mean of many is a prediction. A state's shares are as the DFT code divides it among the atoms, and another division would give other shares.", "zero_of_the_shifts": "The blank only adds HfO₂ to HfO₂, which should shift nothing, yet its vacuum step lies 0.26 ± 0.05 V from that of the stack with no layer, for an unknown cause. So the zero of these shifts is unsure by about that much, and those from the blank were mostly more negative than the measured ones.", "threshold_shift_of_all_cells_V": {"mean": -0.705, "standard_error": 0.06, "cells": 126, "mean_from_the_stack_with_no_layer": -0.448}, "r2SCAN": {"vacuum_step_hafnia_less_silica_eV": -1.492, "slab_gap_eV": 2.97, "highest_filled_state_shares": {"O": 0.82, "Si": 0.0, "Hf": 0.04, "Bi": 0.13, "La": 0.0}, "lowest_empty_state_shares": {"O": 0.43, "Si": 0.01, "Hf": 0.05, "Bi": 0.49, "La": 0.02}, "threshold_shift_V": 0.064, "largest_force_left_eV_per_angstrom": 0.066, "dopants": {"Bi": {"effective_coordination_number": 3.79, "oxygen_bond_angstrom": 2.184, "share_of_its_oxygens_on_Si": 0.32, "share_of_its_oxygens_on_Hf": 0.68}, "La": {"effective_coordination_number": 6.06, "oxygen_bond_angstrom": 2.446, "share_of_its_oxygens_on_Si": 0.42, "share_of_its_oxygens_on_Hf": 0.5}}, "Si_O_Si_bridges": 43, "oxygens_on_one_Si": 11, "O_O_bonds": 0}, "structure_from_the_learned_potentials": {"cell_angstrom": [10.5, 10.5, 30.0], "elements": "O Si Si Si O O O Si O O O Si Si O Si O Si Si Si O Si O O Si O O O Si Si O O O O O Si O O Si O O Si O O O O Si O O Si O O O O Si O Si O O O Si Si O O Si O O O O O O O O O O O O O O O Hf O O O Hf O O O Hf O O Hf O Hf O O O O Hf O O O Hf O O Hf O O Hf Hf Hf O O O Hf O Hf O O O O O Hf Hf Hf Hf O O O Hf Hf O O Hf O O O Hf Hf Hf O Hf O O O Bi O Bi O Bi O Bi O Bi O O O La O La O O O Bi O", "tags": "00111100000110111001000110100110001110100111110011010100111110001101111012212111111212121221211121122221122121122121221212122111122212221121222111111111111111111111", "positions_angstrom": [[3.377, 3.662, 6.165], [4.443, 4.417, 7.149], [7.291, 6.608, 9.292], [1.326, 4.328, 13.639], [9.349, 6.086, 11.644], [1.697, 8.169, 14.74], [4.053, 10.207, 8.614], [3.452, 9.07, 7.611], [10.32, 10.194, 5.979], [0.429, 7.787, 7.262], [9.6, 4.135, 7.476], [3.312, 9.967, 12.476], [5.018, 0.148, 9.879], [0.727, 4.237, 5.521], [6.235, 4.164, 14.028], [5.176, 1.78, 9.833], [1.599, 7.568, 13.218], [1.226, 7.245, 8.61], [0.24, 4.218, 8.595], [1.44, 9.528, 17.137], [5.361, 7.169, 7.093], [0.87, 9.965, 8.433], [9.397, 2.346, 5.488], [9.663, 7.666, 11.043], [0.556, 1.344, 10.406], [4.699, 8.564, 6.707], [7.779, 0.94, 11.786], [9.644, 3.925, 5.89], [10.428, 0.563, 9.109], [2.687, 8.426, 12.356], [9.027, 10.459, 9.607], [4.219, 6.012, 7.026], [7.773, 5.666, 8.121], [6.551, 6.678, 6.101], [1.669, 1.948, 11.458], [4.699, 4.1, 11.219], [9.841, 4.099, 9.942], [0.819, 9.331, 6.933], [7.003, 3.994, 15.394], [2.749, 7.837, 8.448], [1.814, 3.294, 6.368], [8.474, 7.567, 9.751], [1.217, 3.247, 12.37], [2.26, 3.607, 14.734], [8.545, 0.727, 16.822], [0.687, 9.062, 15.736], [6.019, 4.172, 6.756], [0.948, 5.666, 8.706], [7.972, 10.168, 10.781], [6.513, 9.989, 10.04], [9.992, 1.498, 7.855], [0.106, 7.803, 12.632], [1.41, 1.772, 5.957], [4.23, 3.1, 10.034], [2.364, 9.515, 6.483], [7.235, 5.285, 6.611], [4.232, 9.999, 13.781], [2.792, 2.511, 10.45], [0.497, 7.764, 10.036], [7.891, 2.245, 12.744], [8.708, 4.746, 10.948], [4.112, 3.984, 8.674], [5.928, 7.349, 8.621], [10.37, 1.303, 6.274], [6.714, 5.539, 13.229], [8.531, 3.544, 12.0], [1.483, 3.366, 7.966], [8.682, 8.961, 11.669], [4.217, 10.122, 11.16], [7.242, 5.375, 10.435], [1.993, 5.893, 13.16], [8.346, 4.826, 5.495], [4.723, 2.68, 16.441], [3.358, 5.29, 22.695], [10.356, 0.039, 22.692], [0.038, 1.42, 18.437], [6.856, 7.817, 22.504], [5.16, 6.56, 20.849], [7.183, 9.533, 19.284], [4.999, 5.253, 19.003], [8.33, 4.174, 20.286], [6.478, 4.002, 18.418], [2.09, 5.488, 16.704], [10.357, 3.816, 24.08], [4.864, 9.728, 17.37], [8.605, 2.522, 24.452], [9.836, 8.165, 15.776], [1.607, 1.152, 22.974], [4.936, 5.662, 16.827], [5.106, 7.774, 24.46], [3.358, 3.814, 24.077], [3.414, 6.652, 18.868], [5.108, 1.152, 22.974], [5.01, 3.901, 20.544], [1.621, 6.66, 20.914], [6.699, 1.501, 18.651], [3.355, 2.563, 22.491], [8.619, 0.404, 18.861], [4.913, 9.083, 20.366], [1.611, 4.962, 24.511], [3.357, 0.036, 22.689], [8.607, 6.408, 22.992], [1.606, 2.522, 24.445], [4.628, 4.595, 14.15], [6.772, 2.459, 16.708], [8.607, 10.219, 24.508], [10.358, 5.292, 22.699], [6.729, 7.91, 20.381], [10.356, 9.072, 24.087], [1.496, 0.056, 18.887], [8.458, 1.412, 20.65], [5.107, 2.521, 24.446], [10.349, 2.567, 22.493], [6.816, 2.901, 20.292], [5.107, 4.961, 24.51], [0.007, 7.856, 20.343], [10.348, 7.819, 22.506], [8.604, 7.776, 24.466], [8.74, 1.818, 14.061], [6.856, 2.565, 22.492], [8.587, 7.126, 20.707], [8.606, 1.155, 22.977], [5.22, 0.106, 19.113], [5.109, 6.404, 22.988], [6.858, 3.814, 24.08], [6.44, 6.882, 18.64], [0.094, 6.66, 18.79], [1.879, 4.064, 20.327], [3.351, 7.778, 20.468], [3.357, 9.07, 24.083], [6.859, 5.29, 22.696], [1.608, 10.217, 24.505], [1.734, 5.392, 18.618], [5.106, 10.217, 24.506], [1.604, 7.776, 24.458], [8.609, 4.963, 24.512], [3.576, 4.334, 16.125], [3.323, 2.65, 20.276], [6.857, 9.07, 24.086], [1.632, 1.374, 20.763], [1.607, 6.405, 22.988], [6.858, 0.037, 22.692], [3.355, 7.815, 22.503], [0.283, 4.07, 18.085], [10.407, 3.025, 20.274], [7.746, 6.578, 16.21], [5.918, 7.472, 16.58], [1.877, 9.073, 20.145], [8.546, 10.342, 14.886], [10.399, 4.682, 14.306], [10.401, 2.595, 16.508], [10.02, 9.594, 19.439], [4.221, 0.537, 15.688], [5.112, 1.377, 20.808], [8.603, 3.26, 17.2], [2.209, 0.703, 12.382], [9.002, 6.439, 14.28], [0.192, 10.486, 15.069], [8.578, 5.398, 18.191], [3.329, 1.04, 18.836], [6.301, 0.84, 15.542], [3.471, 3.986, 18.39], [4.699, 5.803, 12.326], [6.404, 2.8, 13.155]]}, "structure_after_r2SCAN": {"cell_angstrom": [10.5, 10.5, 30.0], "elements": "O Si Si Si O O O Si O O O Si Si O Si O Si Si Si O Si O O Si O O O Si Si O O O O O Si O O Si O O Si O O O O Si O O Si O O O O Si O Si O O O Si Si O O Si O O O O O O O O O O O O O O O Hf O O O Hf O O O Hf O O Hf O Hf O O O O Hf O O O Hf O O Hf O O Hf Hf Hf O O O Hf O Hf O O O O O Hf Hf Hf Hf O O O Hf Hf O O Hf O O O Hf Hf Hf O Hf O O O Bi O Bi O Bi O Bi O Bi O O O La O La O O O Bi O", "tags": "00111100000110111001000110100110001110100111110011010100111110001101111012212111111212121221211121122221122121122121221212122111122212221121222111111111111111111111", "positions_angstrom": [[3.377, 3.662, 6.165], [4.443, 4.417, 7.149], [7.275, 6.613, 9.273], [1.241, 4.29, 13.485], [9.312, 6.073, 11.56], [1.631, 8.154, 14.564], [4.053, 10.207, 8.614], [3.452, 9.07, 7.611], [10.32, 10.194, 5.979], [0.429, 7.787, 7.262], [9.6, 4.135, 7.476], [3.255, 9.876, 12.376], [5.027, 0.15, 9.854], [0.727, 4.237, 5.521], [6.112, 4.192, 13.889], [5.22, 1.777, 9.798], [1.527, 7.524, 13.064], [1.226, 7.245, 8.61], [0.24, 4.218, 8.595], [1.312, 9.52, 16.875], [5.361, 7.169, 7.093], [0.87, 9.965, 8.433], [9.397, 2.346, 5.488], [9.623, 7.668, 10.984], [0.543, 1.328, 10.388], [4.699, 8.564, 6.707], [7.723, 0.937, 11.734], [9.644, 3.925, 5.89], [10.428, 0.563, 9.109], [2.595, 8.36, 12.155], [9.023, 10.456, 9.588], [4.219, 6.012, 7.026], [7.773, 5.666, 8.121], [6.551, 6.678, 6.101], [1.679, 1.902, 11.405], [4.65, 4.078, 11.184], [9.811, 4.077, 9.919], [0.819, 9.331, 6.933], [6.866, 3.977, 15.256], [2.749, 7.837, 8.448], [1.814, 3.294, 6.368], [8.458, 7.58, 9.7], [1.17, 3.232, 12.212], [2.172, 3.509, 14.537], [8.329, 0.463, 16.572], [0.577, 9.062, 15.482], [6.019, 4.172, 6.756], [0.948, 5.666, 8.706], [7.942, 10.165, 10.731], [6.505, 9.965, 9.973], [9.992, 1.498, 7.855], [0.028, 7.796, 12.532], [1.41, 1.772, 5.957], [4.233, 3.064, 10.002], [2.364, 9.515, 6.483], [7.235, 5.285, 6.611], [4.117, 9.757, 13.712], [2.824, 2.405, 10.395], [0.473, 7.774, 10.004], [7.779, 2.258, 12.673], [8.661, 4.73, 10.888], [4.112, 3.984, 8.674], [5.928, 7.349, 8.621], [10.37, 1.303, 6.274], [6.609, 5.57, 13.115], [8.462, 3.546, 11.954], [1.483, 3.366, 7.966], [8.614, 8.949, 11.626], [4.246, 10.119, 11.142], [7.192, 5.385, 10.407], [1.899, 5.858, 13.021], [8.346, 4.826, 5.495], [4.572, 2.615, 16.233], [3.131, 5.181, 22.408], [10.13, -0.07, 22.404], [-0.156, 1.313, 18.151], [6.63, 7.708, 22.217], [4.941, 6.462, 20.572], [6.972, 9.441, 19.034], [4.801, 5.181, 18.755], [8.135, 4.072, 20.072], [6.29, 3.921, 18.2], [1.921, 5.429, 16.447], [10.131, 3.707, 23.793], [4.655, 9.625, 17.116], [8.379, 2.413, 24.165], [9.716, 8.182, 15.514], [1.38, 1.044, 22.687], [4.778, 5.614, 16.601], [4.88, 7.666, 24.173], [3.131, 3.706, 23.79], [3.205, 6.559, 18.599], [4.882, 1.043, 22.687], [4.793, 3.812, 20.295], [1.396, 6.548, 20.619], [6.489, 1.4, 18.373], [3.129, 2.455, 22.204], [8.42, 0.295, 18.575], [4.691, 8.98, 20.085], [1.384, 4.854, 24.224], [3.13, -0.072, 22.401], [8.381, 6.299, 22.704], [1.38, 2.413, 24.158], [4.511, 4.634, 13.989], [6.581, 2.33, 16.432], [8.381, 10.11, 24.221], [10.131, 5.183, 22.412], [6.513, 7.82, 20.107], [10.13, 8.963, 23.8], [1.302, -0.011, 18.647], [8.232, 1.309, 20.38], [4.881, 2.412, 24.159], [10.123, 2.458, 22.206], [6.612, 2.801, 20.024], [4.881, 4.852, 24.223], [-0.218, 7.751, 20.05], [10.122, 7.71, 22.218], [8.378, 7.667, 24.179], [8.552, 1.83, 14.035], [6.629, 2.456, 22.205], [8.367, 7.012, 20.414], [8.38, 1.046, 22.69], [5.025, 0.008, 18.855], [4.883, 6.295, 22.701], [6.632, 3.705, 23.792], [6.244, 6.798, 18.378], [-0.129, 6.584, 18.483], [1.645, 3.954, 20.045], [3.126, 7.683, 20.189], [3.131, 8.962, 23.796], [6.633, 5.182, 22.409], [1.382, 10.108, 24.218], [1.509, 5.318, 18.346], [4.88, 10.108, 24.219], [1.378, 7.667, 24.171], [8.382, 4.854, 24.225], [3.431, 4.27, 15.927], [3.124, 2.575, 19.991], [6.631, 8.961, 23.799], [1.425, 1.263, 20.484], [1.381, 6.296, 22.701], [6.632, -0.072, 22.404], [3.128, 7.706, 22.216], [0.071, 3.994, 17.803], [10.185, 2.91, 19.998], [7.626, 6.555, 16.009], [5.77, 7.414, 16.319], [1.652, 8.954, 19.846], [8.43, 10.231, 14.613], [10.307, 4.604, 14.152], [10.225, 2.508, 16.24], [9.81, 9.498, 19.171], [4.01, 0.448, 15.496], [4.902, 1.278, 20.528], [8.415, 3.018, 17.056], [2.193, 0.649, 12.336], [8.932, 6.407, 14.125], [0.069, 10.464, 14.78], [8.353, 5.262, 17.95], [3.137, 0.966, 18.56], [6.082, 0.74, 15.279], [3.271, 3.908, 18.133], [4.614, 5.836, 12.174], [6.282, 2.825, 13.011]]}, "run_times": ["melt and quench of 2 cells with the learned potential PET-MAD, 64 runs (164 atoms): 2,636 to 8,797 s each on 4 vCPUs (AMD EPYC, Intel Xeon).", "r²SCAN relaxation, 127 runs (164 atoms): 116 to 1,249 s each on 16 vCPUs (AMD EPYC, Intel Xeon).", "HSE06 single point, 4 runs (164 atoms): 659 to 1,110 s each on 16 vCPUs (Intel Xeon)."]}